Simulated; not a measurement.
{"formula": "PbSn2Cl6", "space_group": "P2_1/c", "property": "orbital make-up of the electronic states", "method": {"name": "r²SCAN+rVV10, with Löwdin's projections of the states", "program": "our DFT code", "known_error": "In our tests on 61 crystals, our DFT code and VASP agreed within 0.05 eV on a centre and 1 point on a share nine times in ten, but another choice of orbitals often changes a share by 10 to 60% of itself, and typically moves a centre by 0.1 eV, or by 0.3 for an early metal's d and 0.7 for a metal's p."}, "notes": ["Our DFT code projects the states on free atoms' orbitals, made orthogonal by Löwdin's method, and our own script averages over energy, so counts and shares are approximate.", "A shell's centre is the mean energy of the middle 80% of its filled states, over all its element's atoms, and its marks are the means around their 10% and 90% points. Its count includes its share of the bonds, so a formally empty shell has one too.", "Energies are from the valence-band top, and states are counted down to −17 eV. A shell may have gaps between its marks, so its centre is a mean and needn't be a level. Weight in a distant band can pull a mark far out, and the centre too.", "The shares of the highest filled and the lowest empty state are means over any states that are degenerate with them. Those within 0.3 eV can differ, since a flatter band nearby can outweigh that state.", "The rest of the states lies in shells that aren't named, such as most elements' outer s, or in no orbital, as between the atoms.", "These states are calculated without spin–orbit coupling, which would split Pb 6p and Sn 5p.", "The remaining notes are on the crystal's structure and ground state.", "Without spin–orbit coupling, the gap in r²SCAN+rVV10 of a halide of Tl or Pb is typically about 10% too narrow.", "With spin–orbit coupling a gap in r²SCAN+rVV10 is usually too narrow, so it needn't be nearer the real one than the gap without."], "caution": "The crystal's structure or ground state is in some doubt; see the notes after the results.", "structure": {"cell": {"a": 7.641, "b": 4.846, "c": 15.166, "beta": 119.6}, "sites": [["Pb", "2a", 0, 0, 0], ["Sn", "4e", 0.3283, 0.0994, 0.8325], ["Cl", "4e", 0.0943, 0.7684, 0.3567], ["Cl", "4e", 0.2919, 0.754, 0.6884], ["Cl", "4e", 0.383, 0.245, 0.0449]], "relaxed_in": "r²SCAN+rVV10", "starting_structure": "a calculated one from the Alexandria database"}, "values": {"filled_shells": {"Pb 6s": {"electrons_per_atom": 2.0, "centre_eV": -6.5, "lower_mark_eV": -7.9, "upper_mark_eV": -1.0}, "Pb 6p": {"electrons_per_atom": 1.2, "centre_eV": null, "lower_mark_eV": null, "upper_mark_eV": -2.0}, "Sn 5s": {"electrons_per_atom": 1.9, "centre_eV": -4.16, "lower_mark_eV": -7.4, "upper_mark_eV": -0.3}, "Sn 5p": {"electrons_per_atom": 1.4, "centre_eV": null, "lower_mark_eV": null, "upper_mark_eV": -1.0}, "Cl 3p": {"electrons_per_atom": 5.4, "centre_eV": -2.22, "lower_mark_eV": -4.2, "upper_mark_eV": -0.8}}, "shares_within_0.3_eV_of_the_valence_band_top_percent": {"Cl 3p": 62, "Sn 5s": 28, "Sn 5p": 7, "Pb 6s": 2, "the rest": 1}, "shares_within_0.3_eV_of_the_conduction_band_bottom_percent": {"Pb 6p": 67, "Cl 3p": 13, "Sn 5p": 11, "the rest": 9}, "shares_of_the_highest_filled_state_percent": {"Cl 3p": 66, "Sn 5s": 28, "Sn 5p": 4, "the rest": 1}, "shares_of_the_lowest_empty_state_percent": {"Pb 6p": 64, "Sn 5p": 14, "Cl 3p": 12, "the rest": 10}}, "ground_state": {"method": "r²SCAN+rVV10", "program": "our DFT code", "energy_above_hull_meV_per_atom": 32, "magnetic_order": "none"}, "notes_on_the_results": {"notes": ["Part of Pb 6p lies far down, among the s bands, which pull its lower mark down to −14.6 eV, and can pull its centre too, which comes out at −4.76 eV, so neither is given as a value.", "Part of Sn 5p lies far down, among the s bands, which pull its lower mark down to −14.6 eV, and can pull its centre too, which comes out at −4.49 eV, so neither is given as a value.", "The remaining notes are on the crystal's structure and ground state.", "The crystal's relaxation moved far from the starting structure."]}, "run_times": {"this_property": ["Our DFT code, r²SCAN+rVV10 single point with density of states (18 atoms, 60 k-points, 480-point k-mesh for the density of states): 54 s on 16 vCPUs (Intel Xeon)."]}}